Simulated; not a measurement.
{"formula": "Ge4Se3S", "space_group": "P-1", "property": "point defect", "of": {"defect": "F on Se's site", "site": ["Se", "2i", 0.2975, 0.8065, 0.8499]}, "method": {"name": "r²SCAN+rVV10 supercell at one k-point, searched from several starting structures in PBEsol, corrected for its size, and set against HSE06's band edges, with the energies of the states that are stable or nearly so from a larger supercell of 144 atoms", "program": "VASP 6.6.1, with our DFT code for the band edges and the permittivity, and pydefect 0.10.1 for the correction", "known_error": "Twenty donors' levels were 0.15 eV from measured ones on average, but the seven deeper than 0.1 eV were 0.4 off and the worst 1.4; formation energies were 0.5 eV off for Schottky and Frenkel pairs, nearly all in halides, and a like calculation of neutral oxygen vacancies was 0.8 eV off; those tests had no larger supercell."}, "notes": ["F₂ is taken as no richer than at 1000 K and 1 bar, and all else is at 0 K.", "Only the nearest neighbours are listed, so longer bonds may be left out. An element's sites are numbered in the order in which the structure lists them.", "The remaining notes are on the crystal's structure and ground state.", "The gap in r²SCAN+rVV10 is typically 20 to 30% too narrow, by our tests."], "caution": "Some of these results are doubtful; see the notes after them.", "structure": {"cell": {"a": 5.877, "b": 5.877, "c": 11.481, "alpha": 101.78, "beta": 102.24, "gamma": 100.62}, "sites": [["Ge", "2i", 0.1279, 0.2457, 0.1247], ["Ge", "2i", 0.2415, 0.6162, 0.6207], ["Ge", "2i", 0.244, 0.8698, 0.3799], ["Ge", "2i", 0.3624, 0.255, 0.8678], ["Se", "2i", 0.2074, 0.6968, 0.1511], ["Se", "2i", 0.2975, 0.8065, 0.8499], ["Se", "2i", 0.3034, 0.2988, 0.3547], ["S", "2i", 0.1889, 0.2113, 0.6501]], "relaxed_in": "r²SCAN+rVV10", "starting_structure": "an ordered model of a disordered alloy, made by putting other elements into a structure from the Materials Project or the Crystallography Open Database and relaxing it with the learned potential PET-OMat"}, "values": {"host_band_gap_eV": 1.45, "stable_charges": [1, -1], "transition_levels": [{"charges": "+1/-1", "above_valence_band_eV": 1.02, "below_conduction_band_eV": 0.44}], "formation_energy_with_fermi_level_at_valence_band_top_eV": {"+1": 0.52, "0": 1.77, "-1": 2.55}, "formation_energy_with_fermi_level_in_mid_gap_eV": 1.25, "growth_for_these_energies": {"favours_the_defect": "most", "chemical_potentials_from_elements_at_0_K_eV": {"F": -3.33, "Se": -0.48}, "in_equilibrium_with": ["the phases into which the crystal would decompose, in its place", "elemental Ge", "solid GeS₂ from the Materials Project", "solid Ge₃F₈ from the Materials Project"]}, "capture_of_a_carrier": {"charge_before": -1, "captures": "hole", "zero_phonon_line_eV": 0.78, "relaxation_energy_eV": 0.2, "mean_phonon_energy_meV": 17, "huang_rhys_factor": 11.4, "classical_barrier_to_nonradiative_capture_eV": 0.43, "emission_peak_if_radiative_eV": 0.58, "emission_width_at_300_K_eV": 0.24}}, "ground_state": {"method": "r²SCAN+rVV10", "program": "our DFT code", "energy_above_hull_meV_per_atom": 31, "magnetic_order": "none"}, "notes_on_the_results": {"notes": ["Charges from +1 to −1 were calculated, in a supercell of 64 atoms whose images lie 11.8 Å apart. There, at one mean-value k-point, away from Γ, VASP relaxed 34 defect structures with PBEsol, and then, with r²SCAN+rVV10, the best at each charge that the defect held. A relaxation stops, often at its first step in the second functional, once it is predicted to gain under 4 meV more in the first or 8 meV in the second, and that gain is counted. One that runs out of steps may have up to 50 meV left. The size correction (after Kumagai and Oba) uses a static permittivity of 17 to 22 by axis. Each of three sites of Se had its own search through the charges. The numbers here are for the site Se2, on which the defect costs least in r²SCAN+rVV10, to within 0.05 eV, at a charge of −1.", "Aligned by the mean electrostatic potential, HSE06's valence-band top lies 0.15 eV below r²SCAN+rVV10's, and its conduction-band bottom 0.21 eV above r²SCAN+rVV10's, whose gap is 1.10 eV with the supercell's settings. Unless it is said below, a deep level stays put while those edges move, so its depth changes by that edge's shift.", "With r²SCAN+rVV10, VASP also relaxed the states that are stable or nearly so in a larger supercell, of 144 atoms whose images lie 15.6 Å apart, and corrected them likewise. That changed their energies by −0.06 eV at +1, +0.11 eV at 0 and +0.13 eV at −1. The results include those changes, while the structures, the relaxation that follows a capture and any other state's energy are the first cell's. Counting from the valence-band top, the first cell alone gave (+1/−1) at 0.92 eV.", "The level (+1/−1) takes more than one electron at once (negative U), and there the charge 0 lies 0.23 eV higher.", "At a charge of +1, it has 2 Ge at 2.06 Å, where Se had 3 Ge at 2.55 Å, and lies 0.8 Å off the site, and one Ge atom has moved 0.7 Å away from the defect's site. At a charge of −1, it has 1 Ge at 1.85 Å, where Se had 3 Ge at 2.55 Å, and lies 0.7 Å off the site, and one Ge atom has moved 1.6 Å off its site.", "These energies put the crystal 31 meV per atom above its competing phases of other formulas, so it is taken as level with them, which narrows the chemical potentials' range or fixes them.", "At a charge of −1 the defect can capture a hole from the valence-band top, which frees 0.78 eV. The atoms then move, by 3.4 amu^½ Å in mass-weighted distance, and give 0.20 eV to phonons, so the emission peaks at 0.58 eV. Of that relaxation, 0.04 eV is the correction for the cell's size, mostly for the ions' polarisation beyond it. The motion and its forces are only those within the cell. By the forces that set off that motion, the phonons' mean energy is 17 meV, and so the Huang–Rhys factor is 11. That makes the band 0.14 eV wide at half its height in the cold, and 0.24 eV at 300 K. The two states' parabolas cross 0.43 eV up, which is the classical barrier to capture without light. Any error in HSE06's gap passes into these energies. This capture is at the level (0/−1), 0.78 eV above the valence-band top and 0.67 eV below the conduction-band bottom. That isn't among the levels above, since the state at a charge of 0 misses being stable by 0.23 eV where it comes nearest. In that state, with one unpaired electron and 54% of the atoms' spin on two Ge, it has 1 Ge at 1.85 Å, where Se had 3 Ge at 2.55 Å, and lies 0.7 Å off the site, and one Ge atom has moved 1.6 Å off its site. Stiff modes rule the phonons' mean energy, so the Huang–Rhys factor is a lower bound. In our tests in GaN, this method's emission peaks were 0.15 to 0.9 eV too low.", "The levels on the other sites are only for information, and are from r²SCAN+rVV10's energies in the first supercell, counted from HSE06's valence-band top. On Se1 it costs 0.05 eV more in mid-gap, and has (+1/0) at 1.08 eV. On Se3 it costs 0.04 eV less in mid-gap, and has (+1/0) at 1.25 eV."]}, "run_times": {"this_property": ["Our DFT code, r²SCAN single point (16 atoms, 32 k-points): 13 s on 4 vCPUs (AMD EPYC).", "Our DFT code, r²SCAN single point (16 atoms, 140 k-points): 18 s on 16 vCPUs (AMD EPYC).", "Our DFT code, r²SCAN single point with band energies, 3 runs (16 atoms): from 8 s (60 k-points, bands at 4 k-points) to 20 s (32 k-points, bands at 133 k-points) on 16 vCPUs (AMD EPYC), summing to 41 s.", "Our DFT code, r²SCAN single point with band energies (16 atoms, 32 k-points, bands at 15 k-points): 17 s on 4 vCPUs (AMD EPYC).", "Our DFT code, HSE06 single point with band energies (16 atoms, 60 k-points, bands at 9 k-points): 6.8 min on 32 vCPUs (AMD EPYC).", "Our DFT code, r²SCAN DFPT Γ-point phonons, permittivity and Born charges with their ground state (16 atoms, 84 k-points, 216-point k-mesh for the density and further k-points of its own for the field's response): 7.6 min on 16 vCPUs (AMD EPYC).", "pydefect, finite-size charge corrections, 34 runs: 2 to 3 s each on 4 vCPUs, summing to 92 s.", "Its runs, timed or not, include those on the perfect crystal, and any on an element, but not those behind its hull of competing phases."]}}